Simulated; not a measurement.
{"formula": "ErFe3(BO3)4", "space_group": "R32", "property": "effective masses", "method": {"name": "r²SCAN+U without spin–orbit coupling or phonons, as the bare bands' conductivity masses, averaged over each edge's carriers at 300 K", "program": "Our DFT code and BoltzTraP2 26.3.1"}, "notes": ["A carrier's mass is the harmonic mean over directions.", "The distance to the next band is the least at one k-point, among the states within 0.1 eV of the edge.", "Real 4f levels, which are left out, can lie within the gap, and then take the place of a band edge.", "The moments are held in their order, which a real crystal may have lost at 300 K. Another order, even of nearly the same energy, can halve or double a heavy mass.", "These masses can depend strongly on the U, and with the same U two codes differed by a quarter in one of our tests. Real carriers in such a crystal may hop as small polarons, which are left out.", "The remaining notes are on the crystal's structure and ground state.", "Er is calculated as trivalent, with its 4f electrons held in the core, so their moment and levels are left out. Its PAW file is pslibrary's, regenerated with an added f projector that was set by agreement with VASP.", "In our tests on oxides, the gap in r²SCAN with a U missed measured ones by 0.5 eV on average, and was about as often too wide as too narrow.", "r²SCAN+U can choose the wrong magnetic order, or give one to a crystal that really has none."], "caution": "Some of these results are doubtful; see the notes after them.", "values": {"electron_mass_mₑ": 27, "electron_masses_by_direction_mₑ": {"in the ab plane": 29, "along c": 24}, "electron_density_of_states_mass_mₑ": 20, "effective_density_of_conduction_states_at_300_K_per_cm3": 2.3e+21, "distance_to_the_next_conduction_band_of_its_spin_eV": 0.0, "hole_mass_mₑ": 3.7, "hole_masses_by_direction_mₑ": {"in the ab plane": 3.4, "along c": 4.8}, "hole_density_of_states_mass_mₑ": 3.9, "effective_density_of_valence_states_at_300_K_per_cm3": 1.9e+20, "distance_to_the_next_valence_band_of_its_spin_eV": 0.12}, "structure": {"cell": {"a": 9.535, "c": 7.555}, "sites": [["Er", "3a", 0, 0, 0], ["Fe", "9d", 0.4525, 0, 0], ["B", "3b", 0, 0, 0.5], ["B", "9e", 0.5492, 0, 0.5], ["O", "9e", 0.1439, 0, 0.5], ["O", "9e", 0.4058, 0, 0.5], ["O", "18f", 0.0223, 0.8144, 0.1794]], "relaxed_in": "r²SCAN+U (U = 2.5 eV on Fe)", "starting_structure": "a measured one from the Crystallography Open Database"}, "ground_state": {"method": "r²SCAN+U", "program": "our DFT code", "energy_above_hull_meV_per_atom": 23, "magnetic_order_without_4f_moments": "antiferromagnetic"}, "notes_on_the_results": {"notes": ["The magnetic cell is twice as large as the crystal's primitive cell. That folds the bands, so the next band can be the same one, brought from another wavevector."], "on_the_method": {"known_error": "We have no test on magnets or on bands as narrow as its electrons' and holes', whose masses depend strongly on the functional and the U, and whose real carriers often hop as small polarons."}}, "run_times": {"this_property": ["Our DFT code, r²SCAN+U single point with band energies, 5 runs (40 atoms, 108 k-points, spin-polarised): from 52 s (bands at 26 k-points) to 5.6 min (bands at 320 k-points) on 16 vCPUs (AMD EPYC), summing to 15 min.", "BoltzTraP2, band interpolation and Boltzmann transport (40 atoms, 32 bands, 256 irreducible k-points): 13 s on 4 vCPUs (AMD EPYC).", "Together these used 4.0 vCPU-hours."]}}